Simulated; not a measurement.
{"subject": "A step of wet etching: the Ge–Si bond of GeH₂(SiH₃)–SiH₃, attacked in water by HF₂⁻, with 1 further water molecule", "context": "The cluster is a free molecule that stands for one site of SiGe, with no lattice to hold it. The etchant is met in buffered and dilute HF. Clusters and etchants are crossed systematically, so this needn't be a workable etch, and one step's rate isn't a film's etch rate.", "cluster_smiles": "[SiH3][GeH2:1][SiH3:2]", "etchant_smiles": "[F-:3].F", "numbered_atoms": "1 is the centre, 2 leaves it, and 3 or an atom like it attacks. Protons on N, O, S and halogens are free to move, so the names are of the starting forms.", "total_charge": -1, "method": {"search": "A learned potential (OrbMol-v2), with a correction for the solvent that we fitted to DFT, searched at random for the complexes, intermediates and saddles, with protons passing directly or by way of the other molecules. It kept only paths on which the named etchant breaks the named bond, though a water may bind the centre too, and which leave the cluster's other bonds whole. So an attack by another of the molecules, on another bond or on a capping group may be faster. Most of that search ran on a quicker network that we taught to copy the potential, which then refined the lowest. All structures are closed shells, so no path by way of radicals, or of the solid's own electrons and holes, was searched.", "structures_and_vibrations": "B3LYP-D4 in PySCF, in a C-PCM continuum of water with SMD's radii (but at least 2 Å for metals), then converged the lowest candidates, followed each saddle downhill to both its ends by relaxations in short steps, and gave the vibrations, by differences of its forces. Its basis is def2-SVP on H to F, and def2-TZVP on heavier atoms without the main groups' f functions, with diffuse functions on N, chalcogens and halogens. Every structure, vibration and energy here is from DFT or beyond. ", "energies": "Final energies are single points by PySCF, in the def2-TZVPD basis with density fitting, in SMD's continuum of water at 25 °C, with SMD18's radii for Br and I and at least 2 Å for each metal. Elements past Kr have def2's scalar-relativistic core potentials, and there is no other relativity, no spin–orbit coupling and no counterpoise correction. The second continuum is C-PCM, with 1.2 times the van der Waals radii (1.32 Å for H, and at least 2.4 Å for metals) and no surface tensions. The values in a vacuum are on the same structures. There most ions with two or more negative charges don't bind their last electrons, which only the basis holds in. CCSD(T) is a composite estimate of its basis limit in a vacuum, with ωB97M-V's solvation energy added: Hartree–Fock in quadruple zeta, MP2's correlation extrapolated from triple and quadruple zeta (both by PySCF), and Psi4's DLPNO-CCSD(T) less its local MP2 in triple zeta, with its normal cut-offs, but for a tight one on pairs and looser ones on triples. The bases are jun-cc-pV(n+d)Z for H, B to F and Al to Cl, cc-pwCVnZ for the d block, and aug-cc-pwCVnZ less its highest diffuse shell for the heavier p block, with core potentials from Cu on. The d block's outer cores and the heavier p block's d shells are correlated, and other cores are frozen. On 14 small reactions of ours, the local approximation was 0.014 eV (0.6% of their mean size) from canonical CCSD(T) on average, and at most 0.04 eV (3%), and bound every complex a little too weakly.", "charges_and_bond_orders": "Charges, Wiberg's bond orders (both in intrinsic atomic orbitals) and frontier levels are ωB97M-V's in SMD. Atoms are numbered by their lines in that point's own structure, and angles are in degrees.", "free_energies": "A free energy adds to each method's energy the zero-point and thermal terms of a rigid rotor and harmonic oscillator, with Grimme's free-rotor entropy for soft modes, at 1 mol/L. Each state is the lowest arrangement that was found for it, with no symmetry number or entropy of conformers, so values are for one bond. Changes of conformer and of hydrogen bonds, the moves of protons away from an intermediate's centre or within the reactants' and products' complexes, and a metal's uptake of water are all taken to be fast.", "barriers_and_rates": "The barrier is the largest rise in free energy along the path, from the separate reactants, their complex, or any intermediate that is reached before that rise's top. B3LYP-D4, with estimated thermal terms, judges which minima off the path are so reached. But where such a minimum seemed deep enough to raise the barrier, and its way in lay within about 30 kJ/mol of that top, ωB97M-V at 25 °C settles it for all methods. Every method's barrier is along the path that is lowest by ωB97M-V, which needn't be its own lowest. Rates are Eyring's, with no tunnelling or recrossing. The continuum is that of pure water at 25 °C at every temperature, which is a rough stand-in for a hot or concentrated bath, and its own entropy is counted in the energy. Bringing molecules together costs a gas's entropy here, so a barrier from the separate reactants probably grows too fast with temperature, by roughly 15 kJ/mol in 100 K, and these rates give no reliable activation energy."}, "known_errors": "These calculations missed their check against measurements, in every method. On 31 measured rates of molecules in water, ωB97M-V's barriers are 13 kJ/mol (17%) off on average, which is over a hundredfold in rate. It orders 49 of 53 clearly different pairs of molecules' rates rightly, but its differences are about as far off as the measured ones are large. Against 19 etch rates of Si, Ge and their compounds, each taken as one site's barrier, it's 27 kJ/mol (30%) off, and orders only 16 of 21 clear pairs rightly, so it doesn't predict selectivities. Its 22 activation energies are 30 kJ/mol (51%) too low on average. No molecule tested an oxidation, fluoride's attack on Si, or any bond of Si or Ge but Si–O, and nothing tested HfO₂, ZrO₂, a low-k film or any III–V compound but AlN. For bonds of Ge, ωB97M-V rightly makes SiGe slower than Si in TMAH, but with a barrier 40 kJ/mol (46%) too high. That of Ge in H₂O₂ is 57 (83%) too high, which wrongly makes it slower than Si there, though it really etches far faster. The continuum alone hydrates a small ion too weakly, so with few waters the separate reactants lie too high, by tens of kJ/mol where there are none, and the levels above them are too low. The barrier can still be much higher, with so little water to carry a proton or hydrate the group that leaves. In our own tests, three new searches in place of the one, with an earlier and less thorough way of following them up, moved 102 barriers by 4 kJ/mol (6%) on average, 13 of them by over 10, and by at most 26. Converging and vibrating the structures again in a triple-zeta basis on every atom moved 21 smaller cases' barriers by 1.2 kJ/mol (1.4%) on average, and by at most 4. The forces leave out the grid's response. Adding it, on a finer grid, moved 34 structures' free energies by 0.3 kJ/mol on average (0.4% of a typical barrier), and by at most 3.", "separate_reactants": {"about": "The zero of every level is the cluster alone at 1 mol/L, and the etchant together with its waters at 1 mol/L, each in the continuum.", "cluster": {"centre": "Ge2", "centre's_charge": 0.05, "centre's_neighbours": [{"atoms": "Ge2–Si3", "group": "SiH₃, which leaves", "length_ang": 2.391, "bond_order": 1.0, "charge": 0.44}, {"atoms": "Ge2–Si1", "group": "SiH₃", "length_ang": 2.391, "bond_order": 1.0, "charge": 0.44, "angle_from_the_leaving_atom": 111}, {"atoms": "Ge2–H7", "group": "H", "length_ang": 1.545, "bond_order": 0.97, "charge": -0.07, "angle_from_the_leaving_atom": 109}, {"atoms": "Ge2–H8", "group": "H", "length_ang": 1.545, "bond_order": 0.97, "charge": -0.07, "angle_from_the_leaving_atom": 109}], "highest_filled_eV": -9.633, "lowest_empty_eV": 1.108}, "etchant_with_its_waters": {"molecules": "HF₂⁻ + H₂O", "highest_filled_eV": -11.22, "imaginary_modes_counted_as_real_per_cm": ["16i"]}}, "mechanism": "direct: no adduct of the new group was found to lie on the path", "lowest_path_found": [{"point": "the reactants' complex", "molecules": "GeSi₂H₈ + HF₂⁻ + H₂O", "free_energy_at_25_C_kJ_per_mol": {"ωB97M-V": 31.2, "PBE0-D3(BJ)": 34.4, "r²SCAN-D4": 30.4, "LC-ωPBE-D3(BJ)": 34.5, "CCSD(T)": 34.0, "ωB97M-V in C-PCM": 38.0}, "energy_without_thermal_terms_by_ωB97M-V_kJ_per_mol": -18.3, "centre": "Ge2", "centre's_charge": 0.04, "centre's_neighbours": [{"atoms": "Ge2–Si3", "group": "SiH₃, which leaves", "length_ang": 2.388, "bond_order": 1.0, "charge": 0.45}, {"atoms": "Ge2–Si1", "group": "SiH₃", "length_ang": 2.388, "bond_order": 1.0, "charge": 0.45, "angle_from_the_leaving_atom": 117}, {"atoms": "Ge2–H10", "group": "H", "length_ang": 1.548, "bond_order": 0.97, "charge": -0.07, "angle_from_the_leaving_atom": 108}, {"atoms": "Ge2–H11", "group": "H", "length_ang": 1.549, "bond_order": 0.96, "charge": -0.08, "angle_from_the_leaving_atom": 109}]}, {"point": "saddle 1", "what": "Between the two ends of its descents, Si1–F5 forms, Ge2–F4 forms, Ge2–Si3 breaks and H15 moves from F5 to Si3.", "unstable_mode_per_cm": "459i", "that_mode_mostly_changes": ["F5–H15", "Si3–H15"], "free_energy_at_25_C_kJ_per_mol": {"ωB97M-V": 154.4, "PBE0-D3(BJ)": 162.5, "r²SCAN-D4": 152.8, "LC-ωPBE-D3(BJ)": 169.6, "CCSD(T)": 172.3, "ωB97M-V in C-PCM": 159.7}, "energy_without_thermal_terms_by_ωB97M-V_kJ_per_mol": 120.1, "centre": "Ge2", "centre's_charge": 0.66, "centre's_neighbours": [{"atoms": "Ge2–Si3", "group": "SiH₃, which leaves", "length_ang": 3.4, "bond_order": 0.1, "charge": -0.01}, {"atoms": "Ge2–Si1", "group": "SiH₃", "length_ang": 2.392, "bond_order": 0.97, "charge": 0.44, "angle_from_the_leaving_atom": 91}, {"atoms": "Ge2–F4", "group": "F", "length_ang": 1.861, "bond_order": 0.52, "charge": -0.6, "hydrogen_bonds_accepted": 1, "angle_from_the_leaving_atom": 162}, {"atoms": "Ge2–H10", "group": "H", "length_ang": 1.533, "bond_order": 0.95, "charge": -0.08, "angle_from_the_leaving_atom": 85}, {"atoms": "Ge2–H11", "group": "H", "length_ang": 1.537, "bond_order": 0.93, "charge": -0.09, "angle_from_the_leaving_atom": 63}], "other_changing_bonds": [{"atoms": "Si1–F5", "length_ang": 3.158, "bond_order": 0}, {"atoms": "Si3–H15", "length_ang": 1.872, "bond_order": 0.51}, {"atoms": "F5–H15", "length_ang": 1.138, "bond_order": 0.39}]}, {"point": "the products' complex", "molecules": "GeSiH₅F₂⁻ + SiH₄ + H₂O", "free_energy_at_25_C_kJ_per_mol": {"ωB97M-V": 19.1, "PBE0-D3(BJ)": 45.2, "r²SCAN-D4": 29.7, "LC-ωPBE-D3(BJ)": 34.7, "CCSD(T)": 39.1, "ωB97M-V in C-PCM": 24.2}, "energy_without_thermal_terms_by_ωB97M-V_kJ_per_mol": -26.2, "centre": "Ge2", "centre's_charge": 0.73, "centre's_neighbours": [{"atoms": "Ge2–Si3", "group": "SiH₄, which leaves", "length_ang": 4.109, "bond_order": 0, "charge": 0.58}, {"atoms": "Ge2–Si1", "group": "SiH₃", "length_ang": 2.384, "bond_order": 0.97, "charge": 0.4}, {"atoms": "Ge2–F4", "group": "F", "length_ang": 2.069, "bond_order": 0.31, "charge": -0.69, "hydrogen_bonds_accepted": 1}, {"atoms": "Ge2–F5", "group": "F", "length_ang": 1.944, "bond_order": 0.41, "charge": -0.71, "hydrogen_bonds_accepted": 0}, {"atoms": "Ge2–H10", "group": "H", "length_ang": 1.538, "bond_order": 0.93, "charge": -0.11}, {"atoms": "Ge2–H11", "group": "H", "length_ang": 1.539, "bond_order": 0.93, "charge": -0.12}]}], "barrier": {"at_25_C_kJ_per_mol": {"ωB97M-V": 154.4, "PBE0-D3(BJ)": 162.5, "r²SCAN-D4": 152.8, "LC-ωPBE-D3(BJ)": 169.6, "CCSD(T)": 172.3, "ωB97M-V in C-PCM": 159.7}, "range_over_the_methods_kJ_per_mol": 19.5, "that_range_as_percent_of_ωB97M-V's_barrier": 13, "by_ωB97M-V_it_runs": "from the separate reactants to saddle 1", "its_parts_by_ωB97M-V_kJ_per_mol": {"energy_in_a_vacuum": 55.1, "the_continuum": 64.9, "zero_point_energy": -8.4, "thermal_enthalpy": 4.4, "minus_T_times_entropy": 38.3}, "the_same_rise_by_the_structures'_B3LYP-D4_kJ_per_mol": 167.2}, "rates": [{"celsius": 25, "barrier_by_ωB97M-V_kJ_per_mol": 154.4, "log10_of_the_rate_per_second_with_1_mol_per_L_of_etchant": {"ωB97M-V": -14.3, "PBE0-D3(BJ)": -15.7, "r²SCAN-D4": -14.0, "LC-ωPBE-D3(BJ)": -16.9, "CCSD(T)": -17.4, "ωB97M-V in C-PCM": -15.2}, "log10_of_the_dilute_rate_constant_from_the_separate_reactants_by_ωB97M-V_L_per_mol_s": -14.3}, {"celsius": 80, "barrier_by_ωB97M-V_kJ_per_mol": 161.9, "log10_of_the_rate_per_second_with_1_mol_per_L_of_etchant": {"ωB97M-V": -11.1, "PBE0-D3(BJ)": -12.3, "r²SCAN-D4": -10.8, "LC-ωPBE-D3(BJ)": -13.3, "CCSD(T)": -13.7, "ωB97M-V in C-PCM": -11.9}}], "net_reaction": {"about": "That bond's reaction with the neutral reagent, between separate molecules in the continuum with no explicit water, each at 1 mol/L but for water, which is pure. Against eight measured equilibria, ωB97M-V's net reactions are 28 kJ/mol (109%) too favourable for the four in which HF replaces a borate's OH, and 6 (47%) off on average for the rest. Against the NBS tables (Wagman et al., J. Phys. Chem. Ref. Data 11, Suppl. 2, 1982), ωB97M-V in SMD hydrates a lone HF 14 kJ/mol (43%) too weakly, and a water 4 kJ/mol (16%) too strongly, which by itself makes the side with HF too high.", "smiles": "F + [SiH3][GeH2][SiH3] >> [F][GeH2][SiH3] + [SiH4]", "free_energy_at_25_C_kJ_per_mol": {"ωB97M-V": -35.2, "PBE0-D3(BJ)": -17.0, "r²SCAN-D4": -30.0, "LC-ωPBE-D3(BJ)": -25.3, "CCSD(T)": -23.0, "ωB97M-V in C-PCM": -32.1}, "energy_without_thermal_terms_by_ωB97M-V_kJ_per_mol": -26.7}, "other_saddles_or_held_points": {"about": "These are the structures' own B3LYP-D4 energies, with no thermal terms, above the reactants' complex. None is on the paths above.", "list": [{"between": ["the reactants' complex", "an intermediate with the bond broken and a new group on the centre"], "is_a_saddle": false, "energy_kJ_per_mol": 154.6, "changing_bonds_ang": ["Ge–Si 4.31"]}]}, "starts_in_the_search": 8742, "series": ["Ge–SiH₃, with H or SiH₃ on the centre, in which what changes is the number of SiH₃ groups on the centre", "Ge(SiH₃)–SiH₃, with H or OH on the centre, in which what changes is the number of OH groups on the centre", "Ge(SiH₃)–SiH₃, with H or F on the centre, in which what changes is the number of F groups on the centre", "MH₂ with two M′H₃ groups, one of which leaves, in which what changes is the elements M and M′", "GeH₂(SiH₃)–SiH₃ with each etchant"], "structures_ang": {"the separate cluster": ["Si -1.481 -1.152 -0.720", "Ge -0.502 0.791 0.270", "Si 1.864 0.550 0.514", "H -1.223 -2.344 0.131", "H -2.951 -0.991 -0.875", "H -0.888 -1.396 -2.061", "H -0.806 2.025 -0.609", "H -1.141 1.042 1.655", "H 2.465 1.764 1.126", "H 2.170 -0.618 1.382", "H 2.494 0.328 -0.813"], "the reactants' complex": ["Si 1.722 1.227 0.735", "Ge -0.026 -0.106 1.669", "Si -2.149 -0.014 0.578", "F -0.442 1.627 -1.752", "F 0.217 -0.316 -2.798", "O 0.824 -2.479 -1.431", "H 2.885 1.194 1.664", "H 2.173 0.702 -0.576", "H 1.299 2.643 0.589", "H -0.223 0.321 3.144", "H 0.446 -1.581 1.706", "H -2.115 -0.676 -0.748", "H -2.615 1.387 0.428", "H -3.141 -0.735 1.423", "H -0.138 0.727 -2.229", "H 0.586 -1.642 -1.908", "H 0.698 -2.277 -0.493"], "saddle 1": ["Si -0.933 -0.739 1.070", "Ge 0.055 0.921 -0.340", "Si 2.468 -1.253 -1.346", "F -1.277 2.220 -0.361", "F 2.181 -0.729 1.595", "O -3.720 2.192 0.906", "H -2.398 -0.699 0.810", "H -0.695 -0.401 2.493", "H -0.429 -2.093 0.754", "H 1.223 1.768 0.178", "H 0.146 0.628 -1.846", "H 3.622 -2.226 -1.420", "H 1.405 -1.989 -2.122", "H 2.902 -0.199 -2.335", "H 2.214 -0.849 0.464", "H -3.910 1.253 1.050", "H -2.854 2.195 0.450"], "the products' complex": ["Si -0.757 -1.812 -0.703", "Ge 1.439 -0.882 -0.724", "Si -0.957 2.440 -0.395", "F 1.539 -1.514 1.244", "F 1.379 -0.296 -2.576", "O 0.172 -0.202 3.057", "H -1.564 -1.189 0.378", "H -1.473 -1.617 -1.992", "H -0.676 -3.272 -0.433", "H 2.675 -1.757 -0.990", "H 1.694 0.548 -0.218", "H -1.193 1.322 -1.339", "H 0.308 3.130 -0.747", "H -2.085 3.401 -0.478", "H 0.682 -0.688 2.357", "H -0.317 0.478 2.571", "H -0.867 1.910 0.987"]}, "run_times": ["search by a learned potential (OrbMol-v2) plus a model of solvation, 2 runs (11 to 17 atoms): 19 to 696 s each on 16 vCPUs (AMD EPYC).", "convergence of saddles, with the descents to their ends, by B3LYP-D4 in C-PCM water, in PySCF, 3 runs (17 atoms): 486 to 1,135 s each on 8 vCPUs (AMD EPYC, Intel Xeon).", "relaxation of the lowest candidates by B3LYP-D4 in C-PCM water, in PySCF, 2 runs (17 atoms): 244 to 426 s each on 8 vCPUs (AMD EPYC, Intel Xeon).", "vibrations by B3LYP-D4 in C-PCM water, in PySCF, 3 runs (17 atoms): 181 to 205 s each on 16 vCPUs (AMD EPYC, Intel Xeon).", "relaxation of the lowest candidates by B3LYP-D4 in C-PCM water, in PySCF, 5 runs (2 to 11 atoms): 12 to 71 s each on 4 vCPUs (AMD EPYC).", "vibrations by B3LYP-D4 in C-PCM water, in PySCF, 5 runs (2 to 11 atoms): 7 to 152 s each on 4 vCPUs (AMD EPYC, Intel Xeon).", "search by a learned potential (OrbMol-v2) plus a model of solvation, 4 runs (2 to 8 atoms): 11 to 308 s each on 4 vCPUs (AMD EPYC).", "def2-TZVPD single points in PySCF, in four functionals in SMD water, and in ωB97M-V also in C-PCM and a vacuum, 8 runs (2 to 17 atoms): 11 to 312 s each on 4 vCPUs (AMD EPYC, Intel Xeon)."]}